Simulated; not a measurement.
{"formula": "Sr2YSbO6", "space_group": "P2_1/c", "property": "spin–orbit splittings at the band edges", "method": {"name": "r²SCAN with spin–orbit coupling", "program": "dft", "known_error": "In our tests on 11 semiconductors with no atom heavier than tellurium, r²SCAN's split-off energies were typically 5% under the measured ones (in Carrier and Wei, arXiv:cond-mat/0403409), while its gaps are usually too narrow, and its spin splittings have had only one test against measurement (Sakano et al., arXiv:1205.3005)."}, "notes": ["The bands, and so the gap, were made self-consistent with spin–orbit coupling, with no atom moved.", "The crystal has an inversion, which with time reversal keeps every level twofold, so no band's spins are split.", "Coordinates of k are in the reciprocal axes of the conventional cell.", "The remaining notes are on the crystal's structure and ground state.", "The gap in r²SCAN is typically 20 to 30% too narrow, by our tests."], "caution": "The crystal's structure or ground state is in some doubt; see the notes after the results.", "structure": {"cell": {"a": 5.814, "b": 5.865, "c": 10.07, "beta": 125.03}, "sites": [["Sr", "4e", 0.2581, 0.0331, 0.7504], ["Y", "2a", 0, 0, 0], ["Sb", "2d", 0.5, 0, 0.5], ["O", "4e", 0.1894, 0.0203, 0.2651], ["O", "4e", 0.2676, 0.7001, 0.0389], ["O", "4e", 0.3444, 0.2275, 0.0414]], "relaxed_in": "r²SCAN", "starting_structure": "a calculated one from the Materials Project"}, "values": {"r²SCAN_gap_without_the_coupling_eV": 4.79, "r²SCAN_gap_with_the_coupling_eV": 4.8, "valence_top_at": "zone-boundary point k = (0.5, 0.5, −0.5)", "conduction_bottom_at": "Γ", "valence_spin_splitting_meV": 0, "valence_spin_splitting_coefficient_α_eV_Å": 0, "conduction_spin_splitting_meV": 0, "conduction_spin_splitting_coefficient_α_eV_Å": 0}, "ground_state": {"method": "r²SCAN", "program": "dft", "energy_above_hull_meV_per_atom": 0, "magnetic_order": "none"}, "notes_on_the_results": {"notes": ["Without the coupling, neither edge is a threefold level that lies clear of the other bands, so no split-off energy is given.", "The remaining notes are on the crystal's structure and ground state.", "Learned potentials relaxed some other structures of this formula and put them higher, and DFT didn't calculate them, so one may still be lower."]}, "run_times": {"this_property": ["r²SCAN+SOC single point with band energies (20 atoms, 36 k-points, with a search for the band edges over many further k-points): 7.1 min on 16 vCPUs (AMD EPYC)."]}}